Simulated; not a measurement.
{"formula": "Si3N4", "space_group": "P31c", "property": "a dopant's or impurity's charge states, levels and formation energy", "of": {"defect": "Zr on Si's site", "site": ["Si", "6c", 0.082, 0.5124, 0]}, "series": ["Guests on Si's site in Si3N4 (P31c)", "Zr on Si's site in different crystals"], "results": {"r²SCAN": {"method": {"name": "r²SCAN supercell at one k-point, searched from several starting structures in PBEsol, corrected for its size, and set against HSE06's band edges, with the energies of the states that are stable or nearly so from a larger supercell of 168 atoms", "program": "VASP 6.6.1 for the supercells and the alignment of the band edges, and our DFT code for the host's permittivities, gap in HSE06 and competing phases, with our own scripts for the search, the relaxations and the size correction", "known_error": "As it's run here, against 33 measured levels of 4d and 5d metals on a site (21 in Si or Ge), this method was 0.18 eV off on average, or 14% of the gap (35% at worst), and mostly too high, where guessing mid-gap is 26% off. Any that it didn't find in the gap (5) count as at its edge. That passed our mark. The tests of the method as it's run here weren't blind: the calculation, and our rules for which values count, were refined after results on those cases had been seen, though nothing was fitted to them. Formation energies were checked only for 8 interstitial 3d metals in Si, and were 0.43 eV (16%) from measured ones on average, and mostly too low.", "formation_energies": "They are VASP's, all lowered by 0.02 eV, which is our DFT code's difference from it on single points at a charge of 0, each with its own elements. That is because VASP's PAW files here are lighter."}, "values": {"host_band_gap_in_HSE06_eV": 6.13, "stable_charges": [0, -1, -3, -4], "further_charges_may_be_stable": true, "transition_levels": [{"charges": "0/-1", "above_valence_band_eV": 5.03, "below_conduction_band_eV": 1.1}, {"charges": "-1/-3", "above_valence_band_eV": 5.64, "below_conduction_band_eV": 0.5}, {"charges": "-3/-4", "above_valence_band_eV": 5.85, "below_conduction_band_eV": 0.29}], "formation_energy_with_fermi_level_at_valence_band_top_eV": {"0": 1.87, "-1": 6.9, "-2": 12.57, "-3": 18.17, "-4": 24.02}, "formation_energy_with_fermi_level_in_mid_gap_eV": 1.87, "growth_for_these_energies": {"favours_the_defect": "most", "chemical_potentials_from_elements_at_0_K_eV": {"Zr": -2.88, "Si": -1.6}, "in_equilibrium_with": ["N₂ gas at 1000 K and 1 bar", "solid ZrN from our own calculations"]}, "unpaired_electrons": {"0": 0, "-1": 1, "-3": 1, "-4": 0}}, "bader_charges": {"method": "Bader's partition of r²SCAN's density in our DFT code, on VASP's structures and spins, in units of e. They are usually much smaller than formal charges.", "by_the_cell's_charge": {"0": {"guest": 2.39, "atom_that_it_replaces": 3.21, "nearest_neighbours": [{"element": "N", "count": 4, "mean_charge": -2.21, "in_the_perfect_crystal": -2.41}]}, "−1": {"guest": 2.06, "atom_that_it_replaces": 3.21, "nearest_neighbours": [{"element": "N", "count": 4, "mean_charge": -2.29, "in_the_perfect_crystal": -2.41}]}, "−3": {"guest": 1.84, "atom_that_it_replaces": 3.21, "nearest_neighbours": [{"element": "N", "count": 4, "mean_charge": -2.32, "in_the_perfect_crystal": -2.41}]}, "−4": {"guest": 2.02, "atom_that_it_replaces": 3.21, "nearest_neighbours": [{"element": "N", "count": 4, "mean_charge": -2.26, "in_the_perfect_crystal": -2.41}]}}}, "second_code": {"method": "Our DFT code repeated the stable states in r²SCAN as single points on VASP's structures and spins, with its own PAW files and its own energies of the elements. It then searched each for a lower electronic state, with the spin free and the atoms held. The structures, the band edges, any change in a larger supercell and any hydrogen-like estimate are taken from the first calculation, so those aren't checked. For a localised carrier only the closed shell at its structure was repeated, since its energy is taken from that.", "levels_above_valence_band": {"(0/−1)": {"VASP_eV": 5.03, "dft_eV": 5.01, "difference_as_percent_of_the_gap": -0.3}, "(−1/−3)": {"VASP_eV": 5.64, "dft_eV": 5.61, "difference_as_percent_of_the_gap": -0.4}, "(−3/−4)": {"VASP_eV": 5.85, "dft_eV": 5.82, "difference_as_percent_of_the_gap": -0.5}}, "formation_energy_from_the_elements_in_mid_gap": {"VASP_eV": 0.61, "dft_eV": 0.59, "difference_as_percent": -3.1}, "search_by_charge": {"0": "It found no state more than 0.05 eV lower.", "−1": "It found no state more than 0.05 eV lower.", "−3": "It found no state more than 0.05 eV lower.", "−4": "It found no state more than 0.05 eV lower."}}, "g0w0": {"method": "Our DFT code ran G₀W₀ from r²SCAN, without spin–orbit coupling, on the host's own cell, with a k-mesh of 3×2×2, and on the defect's closed shells, with the supercell's 84 sites and one k-point. A closed shell's quasiparticle gives the level with the atoms held, and our own code corrects that for the cell's size, taking its charge as a point. VASP's energy of the relaxation that follows is added where an electron leaves, and subtracted where one arrives. A level that takes several electrons at once is the mean of its steps. These levels weren't converged in the cell's size or checked against measurements, and a d or f level can depend strongly on the functional from which G₀W₀ starts.", "host's_gap_eV": 6.94, "levels": {"(0/−1)": {"r²SCAN's_level_as_percent_of_HSE06's_gap": 82, "G₀W₀'s_level_above_its_valence_band_eV": 5.33, "as_percent_of_its_gap": 77, "steps": [{"from_charge": 0, "to_charge": -1, "G₀W₀'s_level_with_the_atoms_held_eV": 6.02, "r²SCAN's_relaxation_energy_eV": 0.66, "change_in_a_larger_supercell_eV": -0.03}]}, "(−1/−3)": {"r²SCAN's_level_as_percent_of_HSE06's_gap": 92, "G₀W₀'s_level_above_its_valence_band_eV": 5.97, "as_percent_of_its_gap": 86, "steps": [{"from_charge": -2, "to_charge": -1, "G₀W₀'s_level_with_the_atoms_held_eV": 4.72, "r²SCAN's_relaxation_energy_eV": 1.25, "change_in_a_larger_supercell_eV": -0.01}, {"from_charge": -2, "to_charge": -3, "G₀W₀'s_level_with_the_atoms_held_eV": 7.53, "r²SCAN's_relaxation_energy_eV": 1.7, "change_in_a_larger_supercell_eV": 0.15}]}, "(−3/−4)": {"r²SCAN's_level_as_percent_of_HSE06's_gap": 95, "G₀W₀'s_level_above_its_valence_band_eV": 6.18, "as_percent_of_its_gap": 89, "steps": [{"from_charge": -4, "to_charge": -3, "G₀W₀'s_level_with_the_atoms_held_eV": 4.6, "r²SCAN's_relaxation_energy_eV": 1.62, "change_in_a_larger_supercell_eV": -0.04}]}}}}, "HSE06": {"method": {"name": "HSE06 supercell at one k-point, with the atoms relaxed from where r²SCAN left them after a search in PBEsol, and corrected for its size, with r²SCAN's changes of energy in a larger supercell of 168 atoms", "program": "Our DFT code, after the semilocal runs in VASP 6.6.1, with our own scripts for the search, the relaxations and the size correction", "known_error": "As it's run here, against 33 measured levels of 4d and 5d metals on a site (21 in Si or Ge), this method was 0.12 eV off on average, or 10% of the gap (32% at worst), and mostly too high, where guessing mid-gap is 26% off. Any that it didn't find in the gap (6) count as at its edge. That passed our mark. The tests of the method as it's run here weren't blind: the calculation, and our rules for which values count, were refined after results on those cases had been seen, though nothing was fitted to them."}, "values": {"host_band_gap_eV": 6.13, "stable_charges": [0, -1, -3, -4], "further_charges_may_be_stable": true, "transition_levels": [{"charges": "0/-1", "above_valence_band_eV": 4.93, "below_conduction_band_eV": 1.2}, {"charges": "-1/-3", "above_valence_band_eV": 5.54, "below_conduction_band_eV": 0.6}, {"charges": "-3/-4", "above_valence_band_eV": 5.68, "below_conduction_band_eV": 0.45}], "capture_of_a_carrier": {"charge_before": -1, "captures": "hole", "zero_phonon_line_eV": 4.93, "relaxation_energy_eV": 0.86, "mean_phonon_energy_meV": 88, "huang_rhys_factor": 9.7, "classical_barrier_to_nonradiative_capture_eV": 4.83, "emission_peak_if_radiative_eV": 4.07, "emission_width_at_300_K_eV": 0.67}}}, "DD-RSH-CAM": {"method": {"name": "DD-RSH-CAM supercell at one k-point, with the atoms relaxed from where r²SCAN left them after a search in PBEsol, and corrected for its size, with r²SCAN's changes of energy in a larger supercell of 168 atoms", "program": "Our DFT code, after the semilocal runs in VASP 6.6.1, with our own scripts for the search, the relaxations and the size correction", "known_error": "As it's run here, against 31 measured levels of 4d and 5d metals on a site (21 in Si or Ge), this method was 0.17 eV off on average, or 13% of the gap (32% at worst), and mostly too high, where guessing mid-gap is 25% off. Any that it didn't find in the gap (6) count as at its edge. That passed our mark. It gave no value for 2 more. The tests of the method as it's run here weren't blind: the calculation, and our rules for which values count, were refined after results on those cases had been seen, though nothing was fitted to them."}, "values": {"host_band_gap_eV": 7.26, "stable_charges": null, "transition_levels": [{"charges": "+2/0", "above_valence_band_eV": null, "below_conduction_band_eV": null}, {"charges": "0/-1", "above_valence_band_eV": 5.62, "below_conduction_band_eV": 1.64}, {"charges": "-1/-3", "above_valence_band_eV": 6.3, "below_conduction_band_eV": 0.96}, {"charges": "-3/-4", "above_valence_band_eV": 6.51, "below_conduction_band_eV": 0.76}], "capture_of_a_carrier": {"charge_before": -1, "captures": "hole", "zero_phonon_line_eV": 5.62, "relaxation_energy_eV": 0.86, "mean_phonon_energy_meV": 91, "huang_rhys_factor": 9.5, "classical_barrier_to_nonradiative_capture_eV": 6.57, "emission_peak_if_radiative_eV": 4.76, "emission_width_at_300_K_eV": 0.68}}}}, "formation_energy_from_the_elements_in_mid_gap": {"about": "The guest comes from its element at 0 K, and any atom that it replaces returns to its own, so no compound limits their chemical potentials. The Fermi level is in the middle of HSE06's gap, and each method has its own lowest charge there. The elements have r²SCAN's structures and magnetic orders in each method, but for weak moments and moves worth under 0.05 eV, and any change that r²SCAN found in a larger supercell is added in each. Unless it's noted otherwise, the r²SCAN and rev-vdW-DF2 values are VASP's, shifted by our DFT code's difference from it on single points in r²SCAN. The HSE06 value comes from the same code and supercells as its levels, with no dispersion forces. The rev-vdW-DF2 value comes from single points in VASP on r²SCAN's structures and spins, at each charge within 0.5 eV of the lowest in r²SCAN. HSE06's and rev-vdW-DF2's formation energies haven't been checked against measurements. HSE06's value rests on elemental Zr, and a hybrid is poorly suited to a metal with partly filled d bands.", "r²SCAN": {"program": "VASP, shifted towards our DFT code", "charge": 0, "energy_eV": 0.59}, "HSE06": {"program": "our DFT code", "charge": 0, "energy_eV": 0.59, "by_charge_with_fermi_level_at_valence_band_top_eV": {"0": 0.59, "−1": 5.52, "−3": 16.59, "−4": 22.28}}, "rev-vdW-DF2": {"program": "VASP, shifted towards our DFT code", "charge": 0, "energy_eV": 0.81}, "agreement": {"on_the_sign": "they agree", "spread_eV": 0.22, "spread_as_percent_of_the_mean_size": 33}}, "explaining_quantities": {"about": "These are for the first supercell, and the charges that came out stable, except those whose energy is only an estimate. Each functional relaxes from the last one's structure, and stops once it's predicted to gain under 8 meV more (16 in r²SCAN, after its first step), so distances may be a few hundredths of an Å off its own minimum, or still the last one's. One k-point can split bonds that should be equal, by as much as 6% for a soft centre in a narrow gap, and so a splitting of that size doesn't show a real distortion. A guest's move off its site may be false too. Orbitals are Kohn–Sham ones at the supercell's one k-point, which misses the band edges, and count from that functional's own valence-band top with no correction for the cell's charge, so they aren't transition levels. The nearest atoms needn't all be bonded.", "host_band_edges_on_r²SCAN's_structure_with_the_mean_potentials_aligned": {"r²SCAN": {"valence_band_top_eV": 0.0, "conduction_band_bottom_eV": 5.33}, "HSE06": {"valence_band_top_eV": -0.71, "conduction_band_bottom_eV": 5.42}}, "host_static_permittivity_in_r²SCAN_principal_values": [7.6, 7.8, 7.8], "r²SCAN": {"moments_and_shares": "within VASP's atomic spheres", "nearest_atoms_of_the_replaced_atom_Å": {"N": [1.73, 1.74, 1.74, 1.75]}, "by_charge": {"+1": {"is_settled": false, "nearest_atoms_Å": {"N": [1.99, 2.0, 2.03, 2.03]}, "guest_off_its_site_Å": 0.15, "largest_move_of_a_host_atom_Å": 0.38, "percent_of_the_trapped_carrier_on_the_guest": 0}, "0": {"nearest_atoms_Å": {"N": [1.99, 2.02, 2.04, 2.04]}, "guest_off_its_site_Å": 0.15, "largest_move_of_a_host_atom_Å": 0.38, "the_cell's_moment_μB": 0, "highest_filled_orbital": {"eV": -0.1, "percent_on_the_guest": 0}, "lowest_empty_orbital": {"eV": 4.3, "percent_on_the_guest": 76}}, "-1": {"nearest_atoms_Å": {"N": [2.01, 2.07, 2.08, 2.15]}, "guest_off_its_site_Å": 0.3, "largest_move_of_a_host_atom_Å": 0.49, "the_cell's_moment_μB": 1, "moment_on_the_guest_μB": 0.45, "highest_filled_orbital": {"eV": 3.57, "percent_on_the_guest": 69}, "lowest_empty_orbital": {"eV": 4.71, "percent_on_the_guest": 76}}, "-3": {"nearest_atoms_Å": {"N": [2.08, 2.11, 2.13, 2.26], "Si": [2.58]}, "guest_off_its_site_Å": 0.32, "largest_move_of_a_host_atom_Å": 1.1, "the_cell's_moment_μB": 1, "moment_on_the_guest_μB": 0.41, "highest_filled_orbital": {"eV": 3.3, "percent_on_the_guest": 64}, "lowest_empty_orbital": {"eV": 4.67, "percent_on_the_guest": 61}}, "-4": {"nearest_atoms_Å": {"N": [2.11, 2.13, 2.2, 2.21], "Si": [2.58, 2.61]}, "guest_off_its_site_Å": 0.55, "largest_move_of_a_host_atom_Å": 1.71, "the_cell's_moment_μB": 0, "highest_filled_orbital": {"eV": 2.53, "percent_on_the_guest": 32}, "lowest_empty_orbital": {"eV": 4.68, "percent_on_the_guest": 65}}}}, "HSE06": {"moments_and_shares": "Hirshfeld's and Voronoi's, in our DFT code", "nearest_atoms_of_the_replaced_atom_Å": {"N": [1.73, 1.74, 1.74, 1.75]}, "by_charge": {"0": {"nearest_atoms_Å": {"N": [1.98, 2.0, 2.02, 2.02]}, "guest_off_its_site_Å": 0.15, "largest_move_of_a_host_atom_Å": 0.37, "the_cell's_moment_μB": 0, "highest_filled_orbital": {"eV": -0.11, "percent_on_the_guest": 0}, "lowest_empty_orbital": {"eV": 5.32, "percent_on_the_guest": 46}}, "-1": {"nearest_atoms_Å": {"N": [2.0, 2.05, 2.06, 2.13]}, "guest_off_its_site_Å": 0.28, "largest_move_of_a_host_atom_Å": 0.46, "the_cell's_moment_μB": 1, "moment_on_the_guest_μB": 0.52, "highest_filled_orbital": {"eV": 4.07, "percent_on_the_guest": 46}, "lowest_empty_orbital": {"eV": 5.79, "percent_on_the_guest": 44}}, "-3": {"nearest_atoms_Å": {"N": [2.06, 2.1, 2.12, 2.25], "Si": [2.57]}, "guest_off_its_site_Å": 0.32, "largest_move_of_a_host_atom_Å": 1.1, "the_cell's_moment_μB": 1, "moment_on_the_guest_μB": 0.48, "highest_filled_orbital": {"eV": 3.69, "percent_on_the_guest": 42}, "lowest_empty_orbital": {"eV": 5.62, "percent_on_the_guest": 32}}, "-4": {"nearest_atoms_Å": {"N": [2.09, 2.12, 2.17, 2.2], "Si": [2.57, 2.61]}, "guest_off_its_site_Å": 0.55, "largest_move_of_a_host_atom_Å": 1.71, "the_cell's_moment_μB": 0, "highest_filled_orbital": {"eV": 2.71, "percent_on_the_guest": 21}, "lowest_empty_orbital": {"eV": 5.58, "percent_on_the_guest": 36}}}}, "DD-RSH-CAM": {"moments_and_shares": "Hirshfeld's and Voronoi's, in our DFT code", "nearest_atoms_of_the_replaced_atom_Å": {"N": [1.73, 1.74, 1.74, 1.75]}, "by_charge": {"+2": {"is_settled": false, "nearest_atoms_Å": {"N": [1.99, 2.01, 2.25, 2.39]}, "guest_off_its_site_Å": 1.66, "largest_move_of_a_host_atom_Å": 0.95, "the_cell's_moment_μB": 0, "highest_filled_orbital": {"eV": -0.12, "percent_on_the_guest": 0}, "lowest_empty_orbital": {"eV": 4.96, "percent_on_the_guest": 59}}, "0": {"is_settled": false, "nearest_atoms_Å": {"N": [1.98, 2.0, 2.02, 2.02]}, "guest_off_its_site_Å": 0.14, "largest_move_of_a_host_atom_Å": 0.36, "the_cell's_moment_μB": 0, "highest_filled_orbital": {"eV": -0.12, "percent_on_the_guest": 0}, "lowest_empty_orbital": {"eV": 6.48, "percent_on_the_guest": 44}}, "-1": {"is_settled": false, "nearest_atoms_Å": {"N": [2.01, 2.05, 2.06, 2.14]}, "guest_off_its_site_Å": 0.28, "largest_move_of_a_host_atom_Å": 0.45, "the_cell's_moment_μB": 1, "moment_on_the_guest_μB": 0.55, "highest_filled_orbital": {"eV": 4.3, "percent_on_the_guest": 48}, "lowest_empty_orbital": {"eV": 6.97, "percent_on_the_guest": 42}}, "-3": {"is_settled": false, "nearest_atoms_Å": {"N": [2.06, 2.11, 2.13, 2.25], "Si": [2.57]}, "guest_off_its_site_Å": 0.32, "largest_move_of_a_host_atom_Å": 1.09, "the_cell's_moment_μB": 1, "moment_on_the_guest_μB": 0.5, "highest_filled_orbital": {"eV": 3.92, "percent_on_the_guest": 43}, "lowest_empty_orbital": {"eV": 6.78, "percent_on_the_guest": 30}}, "-4": {"is_settled": false, "nearest_atoms_Å": {"N": [2.1, 2.13, 2.19, 2.21], "Si": [2.57, 2.63]}, "guest_off_its_site_Å": 0.56, "largest_move_of_a_host_atom_Å": 1.71, "the_cell's_moment_μB": 0, "highest_filled_orbital": {"eV": 2.88, "percent_on_the_guest": 21}, "lowest_empty_orbital": {"eV": 6.61, "percent_on_the_guest": 36}}}}}, "structure": {"host": {"relaxed_in": "r²SCAN", "relaxed_by": "our DFT code", "cell": {"a": 7.753, "c": 5.62}, "sites": [["Si", "6c", 0.082, 0.5124, 0], ["Si", "6c", 0.0863, 0.8328, 0.2922], ["N", "2a", 0, 0, 0.2929], ["N", "2b", "1/3", "2/3", 0.9444], ["N", "6c", 0.0034, 0.6852, 0.0387], ["N", "6c", 0.0456, 0.3902, 0.2727]], "starting_structure": "a calculated one from the Materials Project"}, "defect_in_r²SCAN": {"supercell_vectors_Å": [[3.876, -6.714, 5.62], [-7.753, 0.0, 5.62], [-3.876, -6.714, -5.62]], "the_16_nearest_atoms_from_the_guest_by_charge_Å": {"+1, not settled": [["N", -0.4, -1.28, -1.47], ["N", 1.48, 1.31, -0.35], ["N", -1.49, 1.35, 0.32], ["N", 0.13, -0.85, 1.84], ["N", 2.34, -1.17, 0.29], ["Si", 1.61, -1.65, 1.81], ["Si", 2.91, 0.5, 0.07], ["Si", -2.32, 1.64, -1.11], ["N", -1.35, 1.16, -2.48], ["Si", -1.06, -0.54, -2.84], ["Si", 1.12, 2.9, 0.09], ["Si", -1.3, 2.27, 1.73], ["Si", -0.38, -2.93, -1.15], ["Si", -1.05, -0.45, 2.98], ["N", 0.24, 3.05, 1.6], ["Si", 2.57, -2.23, -1.07]], "0": [["N", -0.4, -1.27, -1.48], ["N", 1.48, 1.32, -0.35], ["N", -1.49, 1.35, 0.33], ["N", 0.15, -0.85, 1.85], ["N", 2.35, -1.16, 0.27], ["Si", 1.61, -1.69, 1.79], ["Si", 2.91, 0.5, 0.06], ["Si", -2.32, 1.69, -1.1], ["N", -1.36, 1.19, -2.49], ["Si", -1.06, -0.51, -2.85], ["Si", 1.11, 2.91, 0.08], ["Si", -1.31, 2.28, 1.74], ["Si", -0.37, -2.92, -1.17], ["Si", -1.04, -0.45, 2.98], ["N", 0.24, 3.06, 1.59], ["Si", 2.56, -2.22, -1.09]], "-1": [["N", -0.46, -1.1, -1.62], ["N", 0.13, -0.63, 1.97], ["N", 1.43, 1.46, -0.36], ["N", -1.55, 1.45, 0.33], ["N", 2.32, -1.0, 0.29], ["Si", 1.52, -1.53, 1.78], ["Si", 2.85, 0.67, 0.07], ["Si", -0.41, -2.7, -1.13], ["Si", -1.15, -0.34, -2.91], ["Si", -2.36, 1.82, -1.09], ["Si", 1.04, 3.03, 0.09], ["N", -1.46, 1.35, -2.53], ["Si", -1.09, -0.28, 3.01], ["Si", -1.37, 2.4, 1.71], ["Si", 2.5, -2.06, -1.08], ["N", -1.25, -3.21, 0.31]], "-3": [["N", 1.42, 1.37, -0.65], ["N", -1.47, 1.51, -0.04], ["N", -0.45, -1.18, -1.71], ["N", -0.1, -1.7, 1.48], ["Si", -0.91, -0.31, 2.39], ["N", 2.39, -1.13, -0.05], ["Si", 1.59, -1.69, 1.44], ["Si", 2.83, 0.56, -0.24], ["Si", -1.33, 2.31, 1.42], ["Si", 1.05, 2.95, -0.24], ["Si", -0.39, -2.83, -1.51], ["Si", -2.28, 1.78, -1.45], ["Si", -1.04, -0.45, -3.08], ["N", -1.34, 1.24, -2.83], ["N", 0.2, 3.17, 1.28], ["N", -1.54, 1.4, 2.84]], "-4": [["N", 1.48, 1.5, 0.02], ["N", 1.07, -0.92, -1.6], ["N", 0.23, -0.51, 2.13], ["N", -1.48, 1.5, 0.65], ["Si", -0.35, -2.48, -0.64], ["Si", -1.14, -0.34, -2.33], ["N", 2.47, -1.0, 0.68], ["Si", 2.88, 0.68, 0.44], ["Si", 1.58, -1.47, 2.09], ["N", -1.5, 1.44, -2.18], ["Si", -2.36, 1.85, -0.72], ["Si", 2.4, -1.94, -0.84], ["Si", 1.08, 3.04, 0.48], ["Si", -0.91, -0.22, 3.28], ["Si", -1.3, 2.41, 2.05], ["N", 1.25, -3.26, -0.69]]}}}, "notes": {"on all the methods": ["Charges from +2 to −4 were calculated, in a supercell of 84 atoms whose images lie 9.6 Å apart. There, at one mean-value k-point, away from Γ, VASP relaxed 156 defect structures with PBEsol, and then, with r²SCAN, the best at each charge that the defect held. A relaxation stops, often at its first step in the second functional, once it is predicted to gain under 4 meV more in the first or 8 meV in the second (16 after its first step), and that gain is counted. One that runs out of steps may have up to 50 meV left. The size correction (after Kumagai and Oba) uses a static permittivity of 7.6 to 7.8 by axis. Of the structures in PBEsol, 56 began from random distortions on the reported site, at charges of +2, 0, −1, −2, −3 and −4, and twelve of these came to no usable end. Where PBEsol left other forms near the best there, the lowest few were relaxed in r²SCAN too. Last, four in PBEsol began from the best structure of a nearby charge. That stage, with its finds carried to nearby charges, lowered the first supercell's own state by 0.06 eV at −2. Each of two sites of Si had its own search through the charges. The numbers here are for the site Si1, on which the defect costs least in r²SCAN, to within 0.1 eV, in mid-gap.", "The levels on the other site are only for information, and are from r²SCAN's energies in the first supercell, counted from HSE06's valence-band top. On Si2 it costs 0.46 eV more in mid-gap, and has (+1/0) at 0.37 eV; (0/−1) at 5.08 eV; (−1/−2) at 5.29 eV; (−2/−3) at 5.60 eV.", "An electron that might trap itself beside it wasn't sought.", "Only the nearest neighbours are listed, so longer bonds may be left out.", "An element's sites are numbered in the order in which the structure lists them.", "Every value leaves out spin–orbit coupling, which in r²SCAN hardly changes the host's gap.", "The host was relaxed with its symmetry kept. On a coarser k-mesh that both codes took, VASP's gap with the supercell's PAW files differs from our DFT code's in HSE06 by +0.006 eV (+0.1%), and in DD-RSH-CAM by +0.043 eV (+0.6%). The conduction-band bottom is set by our DFT code's gap, so depths below it from VASP's cells would change by as much against VASP's own.", "DD-RSH-CAM's share of exact exchange comes from the electronic permittivity in r²SCAN, and wasn't made self-consistent. Fitted to the screening in the random-phase approximation on r²SCAN's bands, its inverse range is 1.46 Å⁻¹.", "The search can still miss a lower structure. In 91 settled defects of a random sample, twelve further random starting structures at each charge that they held lowered the least energy at some Fermi level by over 0.1 eV in 11, in r²SCAN's first supercell. The median of those falls was 0.4 eV (17% of the gap), and the largest 1.9 eV. Counting unstable charges too, 27 of 424 states fell by over 0.1 eV. This record's values include no such further random structures.", "At a charge of −2, the stage with random starts replaced the search's earlier state, for a gain of under 0.5 eV. That earlier state didn't go on to any larger supercell or hybrid, where it could be the lower. ", "To scale any error here, 0.1 eV is 1.6% of this crystal's gap in HSE06. The tests and other runs of ours that the methods' notes cite mostly used earlier builds of the programs."], "on r²SCAN": ["Aligned by the mean electrostatic potential, HSE06's valence-band top lies 0.71 eV below r²SCAN's, and its conduction-band bottom 0.09 eV above r²SCAN's, whose gap is 5.33 eV with the supercell's settings. Unless it is said below, a deep level stays put while those edges move, so its depth changes by that edge's shift.", "With r²SCAN, VASP also relaxed the states that are stable or nearly so in a larger supercell, of 168 atoms whose images lie 13.4 Å apart, and corrected them likewise. That changed their energies by +0.13 eV at +2, +0.01 eV at +1 with the hole trapped, −0.03 eV at 0, −0.05 eV at −1, −0.07 eV at −2, +0.08 eV at −3 and +0.05 eV at −4. The results include those changes, while the structures and the relaxation that follows a capture are the first cell's. Any other charge takes the change of the nearest one that was repeated without a trapped carrier. Counting from the valence-band top, the first cell alone gave (+1/0) at 0.32 eV; (0/−1) at 5.05 eV; (−1/−3) at 5.57 eV; (−3/−4) at 5.88 eV. Not all of that is settled.", "The level (−1/−3) takes more than one electron at once, but there the charge −2 lies 0.03 eV higher, so near that a negative U isn't shown.", "At a charge of 0, it has 4 N at 1.99 to 2.04 Å, where Si had 4 N at 1.74 Å. At a charge of −1, with one unpaired electron and 77% of the atoms' spin on one Zr, it has 4 N at 2.01 to 2.15 Å, where Si had 4 N at 1.74 Å, and lies 0.3 Å off the site. At a charge of −3, with one unpaired electron and 71% of the atoms' spin on one Zr, it has 4 N at 2.08 to 2.26 Å, where Si had 4 N at 1.74 Å, and lies 0.3 Å off the site, and one N atom has moved 1.1 Å away from the defect's site. At a charge of −4, it has 4 N at 2.11 to 2.21 Å, where Si had 4 N at 1.74 Å, and lies 0.5 Å off the site, and one N atom has moved 1.7 Å off its site. At a charge of +1 the defect has the localised hole. It is shared by two N, which close from 2.77 to 2.61 Å and hold 36% and 33% of its orbital.", "At a charge of +2 it or the atoms near it can rearrange, but the best such structure that was found misses being stable by 0.31 eV where it comes nearest: it has 4 N at 2.01 to 2.40 Å, where Si had 4 N at 1.74 Å (of which 1 N is now 4.33 Å away), and lies 1.7 Å off the site, and one N atom has moved 0.9 Å away from the defect's site, and two N have formed a bond of 1.51 Å.", "Of that relaxation, 0.24 eV is the correction for the cell's size, mostly for the ions' polarisation beyond it. The motion and its forces are only those within the cell. By the forces that set off that motion, the phonons' mean energy is 85 meV, and so the Huang–Rhys factor is 12. That makes the band 0.70 eV wide at half its height in the cold, and 0.73 eV at 300 K. The two states' parabolas cross 3.8 eV up, which is the classical barrier to capture without light. Any error in HSE06's gap passes into these energies. Stiff modes rule the phonons' mean energy, so the Huang–Rhys factor is a lower bound. This isn't the light of a transition within Zr's own d or f shells, which wasn't calculated. The hole is taken from its band's edge, though by this method it first traps itself in this crystal, by perhaps 0.29 eV, which would lower the zero-phonon line by as much. In our tests of an earlier version of this method in GaN, emission peaks were 0.15 to 0.9 eV too low, or 4 to 26% of its gap.", "Where Zr has a partly filled d or f shell, its levels are less sure, since r²SCAN misplaces such a shell. That near the conduction-band bottom, and at so high a charge, (−3/−4) may not lie in the gap at all, given the error of the correction for the cell's size. The search stops at a charge of −4, though the defect may have room for more electrons. So a level may be missing, and the formation energy too high where the Fermi level is high.", "A hole traps itself beside it by 0.28 eV, and in the perfect crystal by perhaps 0.29 eV, so the defect hardly binds it, and the energy and levels at a charge of +1 aren't counted.", "These numbers aren't settled, and are only for information. With the Fermi level at the valence-band top, the formation energy came out at 1.90 eV at a charge of +2 and 1.59 eV at +1. A localised carrier's energy is from an orbital of the distorted cell without it, and moves with its band edge from r²SCAN to HSE06. Counted from the valence-band top, the runs put the level (+1/0) at 0.28 eV.", "N₂ is taken as no richer than at 1000 K and 1 bar, and all else is at 0 K. With the Fermi level less than 0.13 eV below the conduction-band bottom its energy is below zero, so it would form until it had pushed the Fermi level back.", "The supercell's shape and volume were held, and the strain around this Zr reaches its images, so the formation energies may be too high or too low.", "The size correction reaches 2.8 eV in the first supercell, so the energy at a charge of −3 and −4 is less sure. By this method, the last electron at a charge of −3 and −4 is bound hardly more deeply, if at all, than one that traps itself in the perfect crystal, which gains 0.35 eV with its self-interaction avoided. So it may belong or pass to the host, and those charges may not be stable. HSE06 often makes so wide a gap too narrow, by a few tenths of an eV or, in the widest, by over 2 eV, so levels may lie further from one edge or both than is given, and one just inside the true gap may be missed. The edges' error also passes into the formation energies of charged states, and of those with a shallow or localised carrier.", "The chemical potentials rest on energies at 0 K in r²SCAN, by our DFT code, of the elements, the host and any competing phases, each relaxed within its symmetry and searched for lower magnetic states in small cells. Those phases were picked from lists of known and predicted crystals by earlier calculations and learned potentials' estimates, so one may have been missed. Unmeasured cells that seem to be only the host with a little of the guest weren't counted."], "on HSE06": ["Our DFT code then relaxed the perfect cell and nine of the defect's structures in HSE06, on the same lattice. The perfect cell's atoms moved by up to 0.01 Å, which gained 0.01 eV, and the defect's structures were given the same moves beforehand. The valence-band top and the gap of 6.13 eV are HSE06's by our DFT code for the crystal's own cell, whose atoms were relaxed likewise, but on a k-mesh and with its symmetry kept. That hardly changed the gap.", "The study in r²SCAN has these doubts. A hole traps itself beside it by 0.28 eV, and in the perfect crystal by perhaps 0.29 eV, so the defect hardly binds it, and the energy and levels at a charge of +1 aren't counted. The hybrid started only from its structures, so a level beside a charge of +1 isn't settled here either.", "At each structure's end our DFT code searched for a lower electronic state, with the net spin free. The atoms were held in that search, so it can miss a state that is lower only once they have moved. For the states that count it found none more than 0.03 eV lower.", "With r²SCAN, VASP also relaxed the states that are stable or nearly so in a larger supercell, of 168 atoms whose images lie 13.4 Å apart, and corrected them likewise. That changed their energies by +0.13 eV at +2, +0.01 eV at +1, −0.03 eV at 0, −0.05 eV at −1, −0.07 eV at −2, +0.08 eV at −3 and +0.05 eV at −4. HSE06 wasn't run in that cell, and its energies at those charges are given the same changes. Any other charge takes the change of the nearest one that was repeated without a trapped carrier. Where its own hole is spread and not trapped, that state takes the change of the one without it.", "As the Fermi level rises through the gap, the defect's charge goes from 0 to −1, then −3, then −4. (0/−1) lies 4.93 eV above the valence-band top and 1.20 eV below the conduction-band bottom. (−1/−3) lies 5.54 eV above the valence-band top and 0.60 eV below the conduction-band bottom. It takes more than one electron at once, but there the charge −2 lies 0.05 eV higher, so near that a negative U isn't shown. (−3/−4) lies 5.68 eV above the valence-band top and 0.45 eV below the conduction-band bottom. No positive state was found to be stable in the gap (though the crossing (+1/0) lies only 0.02 eV inside the valence band).", "That study's energy at a charge of +1 isn't plain r²SCAN's, whose self-interaction tends to spread a carrier. The trapped hole's energy is taken from its orbital, as calculated in the same structure without that carrier. Not all of that study's levels are settled.", "At a charge of 0, it has 4 N at 1.98 to 2.02 Å, where Si had 4 N at 1.74 Å. At a charge of −1, with one unpaired electron and 52% of the atoms' spin on one Zr, it has 4 N at 2.00 to 2.13 Å, where Si had 4 N at 1.74 Å, and lies 0.3 Å off the site. At a charge of −3, with one unpaired electron and 48% of the atoms' spin on one Zr, it has 4 N at 2.06 to 2.25 Å, where Si had 4 N at 1.74 Å, and lies 0.3 Å off the site, and one N atom has moved 1.1 Å away from the defect's site. At a charge of −4, it has 4 N at 2.09 to 2.20 Å, where Si had 4 N at 1.74 Å, and lies 0.6 Å off the site, and one N atom has moved 1.7 Å off its site.", "At a charge of +2 it can rearrange, but the best such structure that was found misses being stable by 0.04 eV where it comes nearest: it has 4 N at 1.99 to 2.38 Å, where Si had 4 N at 1.74 Å (of which 1 N is now 4.31 Å away), and lies 1.7 Å off the site, and one N atom has moved 0.9 Å away from the defect's site, and two N have formed a bond of 1.50 Å.", "The defect's own relaxation in HSE06 gained 0.02 eV at +2, 0.01 eV at +1, 0.02 eV at 0, 0.03 eV at −1, 0.01 eV at −2, 0.01 eV at −3 and 0.02 eV at −4.", "At a charge of −1 the defect can capture a hole from the valence-band top, which frees 4.93 eV. The atoms then move, by 1.8 amu^½ Å in mass-weighted distance, and give 0.86 eV to phonons, so the emission peaks at 4.07 eV. Of that relaxation, 0.24 eV is the correction for the cell's size, mostly for the ions' polarisation beyond it. The motion and its forces are only those within the cell. By the forces that set off that motion, the phonons' mean energy is 88 meV, and so the Huang–Rhys factor is 9.7. That makes the band 0.65 eV wide at half its height in the cold, and 0.67 eV at 300 K. The two states' parabolas cross 4.8 eV up, which is the classical barrier to capture without light. Any error in HSE06's gap passes into these energies. Stiff modes rule the phonons' mean energy, so the Huang–Rhys factor is a lower bound. This isn't the light of a transition within Zr's own d or f shells, which wasn't calculated. This hybrid's light, as it's calculated here, wasn't checked against measurement.", "Where Zr has a partly filled d or f shell, its levels are less sure, since its starting structures and spins come from semilocal functionals, and a hybrid too can misplace such a shell. The search stops at a charge of −4, though the defect may have room for more electrons. So a level may be missing where the Fermi level is high.", "In the study in r²SCAN, the last electron at a charge of −3 and −4 is bound hardly more deeply, if at all, than one that traps itself in the perfect crystal, which gains 0.35 eV with its self-interaction avoided. So it may belong or pass to the host, and those charges may not be stable. HSE06 often makes so wide a gap too narrow, by a few tenths of an eV or, in the widest, by over 2 eV, so levels may lie further from one edge or both than is given, and one just inside the true gap may be missed."], "on DD-RSH-CAM": ["Our DFT code then relaxed the perfect cell and nine of the defect's structures in DD-RSH-CAM, on the same lattice. The perfect cell's atoms moved by up to 0.02 Å, which gained 0.04 eV, and the defect's structures were given the same moves beforehand. The valence-band top and the gap of 7.26 eV are DD-RSH-CAM's by our DFT code for the crystal's own cell, whose atoms were relaxed likewise, but on a k-mesh and with its symmetry kept. That widened the gap by 0.02 eV. DD-RSH-CAM's share of exact exchange falls from 100% at short range to 25% at long range, which is the inverse of the crystal's electronic permittivity, and is half way between at 0.3 Å.", "The study in r²SCAN has these doubts. A hole traps itself beside it by 0.28 eV, and in the perfect crystal by perhaps 0.29 eV, so the defect hardly binds it, and the energy and levels at a charge of +1 aren't counted. The hybrid started only from its structures, so a level beside a charge of +1 isn't settled here either.", "At each structure's end our DFT code searched for a lower electronic state, with the net spin free. The atoms were held in that search, so it can miss a state that is lower only once they have moved. For the states that count it found none more than 0.03 eV lower.", "With r²SCAN, VASP also relaxed the states that are stable or nearly so in a larger supercell, of 168 atoms whose images lie 13.4 Å apart, and corrected them likewise. That changed their energies by +0.13 eV at +2, +0.01 eV at +1, −0.03 eV at 0, −0.05 eV at −1, −0.07 eV at −2, +0.08 eV at −3 and +0.05 eV at −4. DD-RSH-CAM wasn't run in that cell, and its energies at those charges are given the same changes. Any other charge takes the change of the nearest one that was repeated without a trapped carrier. Where its own hole is spread and not trapped, that state takes the change of the one without it.", "As the Fermi level rises through the gap, the defect's charge seems to go from +2 to 0, then −1, then −3, then −4. (+2/0) isn't settled, and came out 0.55 eV above the valence-band top and 6.71 eV below the conduction-band bottom. It takes more than one electron at once, but there the charge +1 lies 0.02 eV higher, so near that a negative U isn't shown. (0/−1) lies 5.62 eV above the valence-band top and 1.64 eV below the conduction-band bottom. (−1/−3) lies 6.30 eV above the valence-band top and 0.96 eV below the conduction-band bottom. It takes more than one electron at once, but there the charge −2 lies 0.08 eV higher, so near that a negative U isn't shown. (−3/−4) lies 6.51 eV above the valence-band top and 0.76 eV below the conduction-band bottom.", "That puts (+1/0) 5.85 eV, (0/−1) 1.10 eV, (−1/−3) 0.49 eV and (−3/−4) 0.29 eV below HSE06's conduction-band bottom. That study's energy at a charge of +1 isn't plain r²SCAN's, whose self-interaction tends to spread a carrier. The trapped hole's energy is taken from its orbital, as calculated in the same structure without that carrier. Not all of that study's levels are settled.", "At a charge of 0, it has 4 N at 1.98 to 2.02 Å, where Si had 4 N at 1.74 Å. At a charge of −1, with one unpaired electron and 55% of the atoms' spin on one Zr, it has 4 N at 2.01 to 2.14 Å, where Si had 4 N at 1.74 Å, and lies 0.3 Å off the site. At a charge of +2, it has 4 N at 1.99 to 2.39 Å, where Si had 4 N at 1.74 Å (of which 1 N is now 4.29 Å away), and lies 1.7 Å off the site, and one N atom has moved 0.9 Å away from the defect's site, and two N have formed a bond of 1.49 Å. At a charge of −3, with one unpaired electron and 50% of the atoms' spin on one Zr, it has 4 N at 2.06 to 2.25 Å, where Si had 4 N at 1.74 Å, and lies 0.3 Å off the site, and one N atom has moved 1.1 Å away from the defect's site. At a charge of −4, it has 4 N at 2.10 to 2.21 Å, where Si had 4 N at 1.74 Å, and lies 0.6 Å off the site, and one N atom has moved 1.7 Å off its site.", "The defect's own relaxation in DD-RSH-CAM gained 0.04 eV at +2, 0.03 eV at +1, 0.02 eV at 0, 0.04 eV at −1, 0.02 eV at −2, 0.02 eV at −3 and 0.04 eV at −4.", "At a charge of −1 the defect can capture a hole from the valence-band top, which frees 5.62 eV. The atoms then move, by 1.8 amu^½ Å in mass-weighted distance, and give 0.86 eV to phonons, so the emission peaks at 4.76 eV. Of that relaxation, 0.24 eV is the correction for the cell's size, mostly for the ions' polarisation beyond it. The motion and its forces are only those within the cell. By the forces that set off that motion, the phonons' mean energy is 91 meV, and so the Huang–Rhys factor is 9.5. That makes the band 0.66 eV wide at half its height in the cold, and 0.68 eV at 300 K. The two states' parabolas cross 6.6 eV up, which is the classical barrier to capture without light. Any error in DD-RSH-CAM's gap passes into these energies. Stiff modes rule the phonons' mean energy, so the Huang–Rhys factor is a lower bound. This isn't the light of a transition within Zr's own d or f shells, which wasn't calculated. This hybrid's light, as it's calculated here, wasn't checked against measurement.", "Where Zr has a partly filled d or f shell, its levels are less sure, since its starting structures and spins come from semilocal functionals, and a hybrid too can misplace such a shell. The search stops at a charge of −4, though the defect may have room for more electrons. So a level may be missing where the Fermi level is high.", "In the study in r²SCAN, the last electron at a charge of −3 and −4 is bound hardly more deeply, if at all, than one that traps itself in the perfect crystal, which gains 0.35 eV with its self-interaction avoided. So it may belong or pass to the host, and those charges may not be stable.", "This Zr has no valence electron left to give once the defect's charge is 0, so at +2 the further holes are on the host's atoms."]}, "run_times": ["HSE06 single point, with a search for lower states, in our DFT code, 2 runs (84 atoms): 143 to 182 s each on 8 vCPUs (AMD EPYC).", "HSE06 relaxation, with a search for lower states, in our DFT code, 10 runs (84 atoms): 106 to 926 s each on 8 vCPUs (AMD EPYC, Intel Xeon).", "HSE06 band edges of the host in our DFT code (28 atoms): 16 s on 16 vCPUs (AMD EPYC).", "HSE06 relaxation of the host's own cell in our DFT code (28 atoms): 45 s on 8 vCPUs (AMD EPYC).", "HSE06 band edges of the host in our DFT code (28 atoms): 135 s on 8 vCPUs (Intel Xeon).", "DD-RSH-CAM single point, with a search for lower states, in our DFT code, 2 runs (84 atoms): 182 to 237 s each on 8 vCPUs (AMD EPYC).", "DD-RSH-CAM relaxation, with a search for lower states, in our DFT code, 10 runs (84 atoms): 117 to 2,679 s each on 8 vCPUs (AMD EPYC, Intel Xeon).", "DD-RSH-CAM band edges of the host in our DFT code (28 atoms): 34 s on 16 vCPUs (AMD EPYC).", "DD-RSH-CAM relaxation of the host's own cell in our DFT code (28 atoms): 90 s on 8 vCPUs (AMD EPYC).", "DD-RSH-CAM band edges of the host in our DFT code (28 atoms): 92 s on 8 vCPUs (AMD EPYC).", "HSE06 single point of a reference in our DFT code, 2 runs (2 atoms): 13 to 71 s each on 8 vCPUs (AMD EPYC, Intel Xeon).", "r²SCAN single point, with a search for lower states, in our DFT code, 6 runs (84 atoms): 33 to 154 s each on 8 vCPUs (AMD EPYC, Intel Xeon).", "r²SCAN single point of a reference in our DFT code, 2 runs (2 atoms): 3 to 12 s each on 8 vCPUs (AMD EPYC, Intel Xeon).", "G₀W₀ of the host in our DFT code (28 atoms): 11 s on 16 vCPUs (AMD EPYC).", "G₀W₀ of a doped supercell in our DFT code, 3 runs (84 atoms): 75 to 200 s each on 16 vCPUs (AMD EPYC, Intel Xeon)."]}